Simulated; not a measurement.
{"formula": "CaMn(SO4)2", "space_group": "C2/m", "property": "Bader charges", "method": {"name": "r²SCAN+U (U = 1.7 eV on Mn), with Bader's analysis of the density", "program": "our DFT code", "known_error": "In our tests on over 100 crystals, our DFT code's and VASP's mean charges of an element differed by 0.01 e in the median, and by about 0.3 e at most, in perchlorates, where our DFT code's match a calculation with all the electrons."}, "notes": ["A Bader charge is not an oxidation state: in a salt it's usually smaller, and in an alloy it also counts how the atoms share the space.", "Our own script averages the atoms' charges, and gives any maximum of the density on a bond between two like atoms of a non-metal or metalloid to those atoms.", "The remaining notes are on the crystal's structure and ground state.", "In our tests on oxides of divalent Mn or Ni, the gap in r²SCAN with a U was mostly too narrow, by up to 1.8 eV.", "r²SCAN+U can choose the wrong magnetic order, or give one to a crystal that really has none."], "structure": {"cell": {"a": 8.132, "b": 5.306, "c": 7.2, "beta": 91.75}, "sites": [["Ca", "2a", 0, 0, 0], ["Mn", "2c", 0, 0, 0.5], ["S", "4i", 0.362, 0, 0.7372], ["O", "4i", 0.2527, 0, 0.5727], ["O", "4i", 0.2753, 0, 0.9131], ["O", "8j", 0.0311, 0.2706, 0.2666]], "relaxed_in": "r²SCAN+U (U = 1.7 eV on Mn)", "starting_structure": "a calculated one, made by putting other elements into a structure from the Materials Project or the Crystallography Open Database and relaxing it with the learned potential PET-OMat"}, "values": {"mean_charges_e": {"Ca": 1.7, "Mn": 1.65, "S": 4.1, "O": -1.44}, "mean_basin_volumes_Å3": {"Ca": 12.4, "Mn": 10.1, "S": 3.5, "O": 15.5}}, "ground_state": {"method": "r²SCAN+U", "program": "our DFT code", "energy_above_hull_meV_per_atom": 18, "magnetic_order": "antiferromagnetic"}, "run_times": {"this_property": ["Our DFT code, r²SCAN+U single point with Bader charges (24 atoms, 150 k-points, spin-polarised): 49 s on 16 vCPUs (AMD EPYC)."]}}